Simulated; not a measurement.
{"material": "I4/mcm Mo₅Si₃(101) on C2/m Pt₃Si(110)", "family": "joints between two conductors", "design": {"substrate": "Pt3Si", "film": "Mo5Si3", "fit": 1}, "method": "One abrupt interface between two stoichiometric slabs in vacuum, at 0 K, with the film strained to the substrate. Indices are on the axes of each space group's standard setting. Each crystal was relaxed beforehand in r²SCAN+rVV10 in VASP. The learned potential PET-MAD ranked its faces and endings, and with D3 chose the arrangement, and but for magnetic metals and some other magnets set the film's thinning and inner displacements and each slab's far face, which DFT holds as they are. r²SCAN+rVV10 in our DFT code (PAW, 480 eV, dipole correction) relaxed up to 6 Å on each side of the interface, and the same atoms of each slab alone, for up to three pairs of endings. The values are those of the pair with the highest work of separation less the cost of its two cuts, which is the potential's less what the bare slabs gain in DFT.", "check_against_measurements": {"summary": "The works were compared with published values for 30 pairs. The 6 pairs of solid elements, whose values rest on estimated surface energies, were 0.27 J/m² off (root mean square), but the 24 of a metal on a carbide, nitride or boride, mostly measured as liquid drops and then raised by 28% (the median by which the solid metals' calculated surface energies exceed their liquids' measured surface tensions), were 1.3 J/m² too high on average, and their differences hardly beat predicting none (1.15 against 1.26 J/m²). The work functions of 41 faces, nearly all of elements, were 0.31 eV off, and 0.11 eV too low on average. Works between other compounds, and the distance, are unchecked. About a fifth of the library was added after this comparison: most of its magnets, ordered alloys and semimetals, every crystal of over 24 atoms, and those with Pr, Nd or a noble gas.", "properties": {"work of separation": {"bar": "missed, with an error in a change of 1.18 J/m², against a bar of 0.45 and 1.44 for predicting no change", "least_change_taken_as_resolved": "1.45 J/m²"}, "contact potential": {"bar": "missed, with an error in a change of 0.41 eV, against a bar of 0.30 and 0.82 for predicting no change", "least_change_taken_as_resolved": "0.45 eV"}}}, "warnings": ["Nothing tests how far the two crystals would react in time, or whether this interface could be grown. Other faces, endings or oxygen contents can give very different values."], "caution": "Some of these results are doubtful; see the notes after them.", "substrate": {"formula": "Pt3Si", "space_group": "C2/m", "lattice_lengths_A": [7.682, 7.844, 5.382], "face": "(110)", "cells_in_the_ending": 1, "outer_planes_before_relaxing": "Pt, Pt₂Si at 0.4 Å, Pt₂Si at 2.4 Å, Pt at 2.9 Å", "on_the_relaxed_bare_face": "each element's outermost atom lies at a depth of 0.0 Å for Pt and 0.2 Å for Si", "bare_work_function_eV": 5.5}, "film": {"formula": "Mo5Si3", "space_group": "I4/mcm", "lattice_lengths_A": [9.634, 9.634, 4.892], "face": "(101)", "cells_in_the_ending": 1, "outer_planes_before_relaxing": "Mo, Mo at 0.7 Å, MoSi at 1.2 Å, Mo₂Si at 1.5 Å", "on_the_relaxed_bare_face": "each element's outermost atom lies at a depth of 0.0 Å for Mo and 0.6 Å for Si", "note": "The lattice lengths are the unstrained crystal's, and the bare levels the strained film's.", "bare_work_function_eV": 4.27}, "fit": "2 cells of Mo₅Si₃(101) on 4 of Pt₃Si(110), with [010] along [1-11], in 103.8 Å² and 192 atoms; the film is strained by +0.7% and −0.9% in the plane and +0.3% along its normal", "values": {"work_of_separation_J_per_m2": 4.0, "shortest_distance_across_A": 2.4, "contact_potential_eV": -1.23}, "standard_errors": {"work_of_separation_J_per_m2": 0.08, "contact_potential_eV": 0.13, "shortest_distance_across_A": 0.03}, "definitions": {"work_of_separation_J_per_m2": "The energy to part the interface into two relaxed slabs, with the film still strained.", "shortest_distance_across_A": "The shortest distance between an atom of the substrate and one of the film.", "contact_potential_eV": "The film's work function less the substrate's, on the bare faces that join.", "standard_errors": "Rough allowances for tied endings, a field in a slab, charge in r²SCAN's bands or a semimetal's gap on the k-mesh. They aren't statistical, and leave out the method's own error."}, "search": ["the learned potential PET-MAD, with D3's dispersion, relaxed 96 placings of 6 pairs of endings, and has a work of separation of 4.21 J/m² for this one", "Pt₃Si ends, before relaxing and in one cell of its face, in Pt, Pt₂Si at 0.4 Å, Pt₂Si at 2.4 Å, Pt at 2.9 Å", "Mo₅Si₃ ends, before relaxing and in one cell of its face, in Mo, Mo at 0.7 Å, MoSi at 1.2 Å, Mo₂Si at 1.5 Å"], "other_endings": ["in the same DFT with Pt₃Si ending in Pt₂Si, Pt at 0.5 Å, Pt at 2.1 Å, Pt₂Si at 2.6 Å and Mo₅Si₃ ending in Mo, MoSi at 0.5 Å, Mo₂Si at 0.8 Å, Si at 1.1 Å, which ranks 0.00 J/m² behind: contact potential −0.97 eV and work of separation 3.89 J/m², with a bare work function of 5.49 eV for Pt₃Si, a bare work function of 4.52 eV for Mo₅Si₃ and Si–Pt nearest across (its joined cell's furthest atom, of Pt, moved 1.46 Å; less sure, for a rearranged joined cell and the start of a reaction or of mixing)", "in the same DFT with Mo₅Si₃ ending in Mo, MoSi at 0.5 Å, Mo₂Si at 0.8 Å, Si at 1.1 Å, which ranks 0.01 J/m² behind: contact potential −0.97 eV and work of separation 3.83 J/m², with a bare work function of 4.52 eV for Mo₅Si₃ and Si–Pt nearest across (its joined cell's furthest atom, of Mo, moved 0.44 Å)", "another pair of endings ties with the first, in this ranking or in the potential's alone, so its values could have come first"], "bonding": "shortest distance across 2.40 Å (Si–Pt, the film's atom first); contacts within 1.17 times their covalent radii and 0.7 Å of both atoms' shortest: Si–Pt 7.7 per nm² at 2.40–2.81 Å, Mo–Si 9.6 per nm² at 2.45–3.07 Å, Mo–Pt 24.1 per nm² at 2.62–3.16 Å", "structure": {"cell_A": [[0.14, 9.646, 0.0], [-10.765, 0.0, 0.0], [0.0, 0.0, 38.4]], "symbols": "Pt Pt Pt Si Si Pt Pt Pt Pt Pt Pt Si Si Pt Pt Pt Pt Pt Pt Si Si Pt Pt Pt Pt Pt Pt Si Si Pt Pt Pt Pt Pt Pt Si Si Pt Pt Pt Pt Pt Pt Si Si Pt Pt Pt Pt Pt Pt Si Si Pt Pt Pt Pt Pt Pt Si Si Pt Pt Pt Pt Pt Pt Si Si Pt Pt Pt Pt Pt Pt Si Si Pt Pt Pt Pt Pt Pt Si Si Pt Pt Pt Pt Pt Pt Si Si Pt Pt Pt Si Mo Mo Si Mo Si Mo Mo Si Mo Mo Si Mo Si Mo Mo Si Mo Mo Si Mo Si Mo Mo Si Mo Mo Si Mo Si Mo Mo Si Mo Mo Si Mo Si Mo Mo Si Mo Mo Si Mo Si Mo Mo Si Mo Mo Si Mo Si Mo Mo Si Mo Mo Si Mo Si Mo Mo Si Mo Mo Si Mo Si Mo Mo Si Mo Mo Si Mo Si Mo Mo Si Mo Mo Si Mo Si Mo Mo Si Mo Mo Si Mo Si Mo Mo", "substrate_atoms": 96, "positions_from_the_learned_potential_A": [[-5.01, 1.3, 6.59], [-2.36, 1.97, 6.76], [-4.24, 4.1, 6.83], [-6.59, 4.05, 6.77], [-3.57, 2.64, 8.71], [-5.9, 2.69, 8.83], [-7.82, 4.76, 8.92], [-2.5, 0.55, 9.29], [-2.49, 2.87, 10.94], [-5.17, 3.46, 11.35], [-4.43, 0.78, 11.4], [-1.39, 0.77, 11.41], [-6.33, 4.21, 13.36], [-3.29, 4.2, 13.37], [-2.55, 1.53, 13.42], [-5.24, 2.15, 13.83], [-5.29, 4.53, 15.52], [-5.2, 0.24, 15.81], [-1.95, 2.54, 15.79], [-4.26, 2.44, 16.09], [-1.28, 0.88, 17.31], [-3.61, 0.82, 18.05], [-5.39, 3.24, 18.07], [-2.67, 3.44, 18.33], [-7.63, 6.13, 6.59], [-4.98, 6.79, 6.76], [-6.86, 8.92, 6.83], [-9.22, 8.88, 6.77], [-6.19, 7.46, 8.71], [-8.52, 7.51, 8.83], [-10.44, 9.58, 8.92], [-5.12, 5.38, 9.29], [-5.11, 7.7, 10.94], [-7.79, 8.28, 11.35], [-7.05, 5.61, 11.4], [-4.02, 5.6, 11.41], [-8.95, 9.03, 13.36], [-5.91, 9.02, 13.37], [-5.17, 6.35, 13.42], [-7.87, 6.94, 13.89], [-7.75, 9.3, 15.52], [-7.92, 5.06, 16.02], [-4.49, 7.27, 15.86], [-6.78, 7.14, 16.1], [-2.45, 5.66, 19.23], [-4.44, 5.75, 18.03], [-7.92, 7.97, 18.03], [-5.16, 8.37, 18.44], [-10.39, 1.3, 6.59], [-7.74, 1.97, 6.76], [-9.62, 4.1, 6.83], [-1.21, 4.05, 6.77], [-8.95, 2.64, 8.71], [-0.51, 2.69, 8.83], [-2.44, 4.76, 8.92], [-7.88, 0.55, 9.29], [-7.87, 2.87, 10.94], [-10.55, 3.46, 11.35], [-9.82, 0.78, 11.4], [-6.78, 0.77, 11.41], [-0.95, 4.21, 13.36], [-8.67, 4.2, 13.37], [-7.93, 1.53, 13.42], [-10.62, 2.11, 13.8], [-10.57, 4.39, 15.46], [-10.5, 0.12, 15.76], [-7.22, 2.36, 16.03], [-9.51, 2.28, 15.97], [-6.33, 0.88, 17.74], [-8.4, 0.93, 18.83], [-10.7, 2.88, 17.95], [-8.08, 3.63, 18.45], [-2.25, 6.13, 6.59], [-10.37, 6.79, 6.76], [-1.48, 8.92, 6.83], [-3.83, 8.88, 6.77], [-0.81, 7.46, 8.71], [-3.13, 7.51, 8.83], [-5.06, 9.58, 8.92], [-10.5, 5.38, 9.29], [-10.49, 7.7, 10.94], [-2.41, 8.28, 11.35], [-1.67, 5.61, 11.4], [-9.4, 5.6, 11.41], [-3.57, 9.03, 13.36], [-0.53, 9.02, 13.37], [-10.55, 6.35, 13.42], [-2.48, 6.97, 13.83], [-2.37, 9.28, 15.57], [-2.6, 5.13, 15.9], [-9.81, 7.12, 16.04], [-1.4, 7.17, 16.05], [-9.02, 5.81, 18.16], [-0.6, 5.56, 17.76], [-2.35, 7.87, 18.23], [-10.53, 8.8, 18.34], [-8.64, 5.51, 31.81], [-3.81, 3.17, 31.51], [-6.81, 3.85, 31.57], [-1.39, 3.89, 31.69], [-9.65, 3.23, 31.28], [-10.19, 0.71, 31.29], [-0.14, 5.98, 30.78], [-1.52, 1.7, 30.24], [-2.23, 7.05, 29.81], [-2.79, 4.58, 29.53], [-5.73, 3.91, 29.45], [-0.36, 3.85, 29.42], [-8.61, 4.59, 29.26], [-3.72, 2.23, 29.08], [-9.9, 1.7, 28.69], [-0.38, 6.03, 28.03], [-1.25, 0.68, 27.6], [-1.71, 3.12, 27.38], [-4.6, 3.87, 27.25], [-10.0, 3.85, 27.24], [-7.52, 3.12, 27.15], [-2.57, 5.48, 26.88], [-8.76, 6.02, 26.5], [-10.13, 1.7, 25.84], [-0.1, 7.07, 25.45], [-0.59, 4.6, 25.18], [-3.51, 3.85, 25.08], [-8.89, 3.86, 25.08], [-0.97, 9.43, 24.98], [-1.55, 2.25, 24.74], [-2.29, 6.5, 24.34], [-8.96, 6.03, 23.66], [-9.81, 0.67, 23.29], [-10.27, 3.14, 23.05], [-2.38, 3.86, 22.85], [-7.79, 3.88, 22.87], [0.09, 7.96, 22.86], [-0.39, 5.46, 22.55], [-1.25, 1.22, 22.26], [-2.47, 6.54, 21.57], [-3.37, 2.26, 21.12], [-9.18, 4.68, 20.86], [-1.21, 3.82, 20.63], [-6.73, 3.75, 20.53], [-4.31, 4.5, 20.57], [-10.01, 2.29, 20.28], [-0.06, 6.56, 20.15], [-1.46, 1.26, 19.71], [-3.32, 0.69, 31.81], [-9.13, 7.99, 31.51], [-1.36, 8.67, 31.57], [-6.7, 8.72, 31.69], [-4.2, 8.05, 31.28], [-4.74, 5.53, 31.29], [-5.59, 1.15, 30.78], [-6.84, 6.53, 30.24], [-7.68, 2.23, 29.81], [-8.1, 9.41, 29.53], [-0.28, 8.73, 29.45], [-5.67, 8.67, 29.42], [-3.15, 9.42, 29.26], [-9.03, 7.05, 29.08], [-4.45, 6.52, 28.69], [-5.83, 1.21, 28.03], [-6.57, 5.5, 27.6], [-7.02, 7.94, 27.38], [-9.91, 8.69, 27.25], [-4.55, 8.68, 27.24], [-2.07, 7.95, 27.15], [-8.02, 0.66, 26.88], [-3.45, 1.19, 26.5], [-4.67, 6.52, 25.84], [-5.55, 2.24, 25.45], [-5.9, 9.42, 25.18], [-8.83, 8.68, 25.08], [-3.44, 8.68, 25.08], [-6.41, 4.58, 24.94], [-6.86, 7.05, 24.74], [-7.72, 1.69, 24.35], [-3.67, 1.22, 23.66], [-4.38, 5.46, 23.22], [-4.83, 7.93, 23.02], [-7.69, 8.66, 22.89], [-2.35, 8.7, 22.91], [-5.36, 3.12, 22.78], [-5.86, 0.61, 22.56], [-6.56, 6.03, 22.11], [-7.94, 1.71, 21.57], [-8.63, 7.1, 21.14], [-3.71, 9.44, 20.9], [-6.81, 8.78, 20.53], [-1.33, 8.62, 20.59], [-9.69, 9.36, 20.82], [-4.71, 7.09, 20.49], [-5.66, 1.47, 20.1], [-6.73, 6.02, 19.49]], "relaxed_positions_A": [[-5.01, 1.3, 6.59], [-2.36, 1.97, 6.76], [-4.24, 4.1, 6.83], [-6.59, 4.05, 6.77], [-3.57, 2.64, 8.71], [-5.9, 2.69, 8.83], [-7.82, 4.76, 8.92], [-2.5, 0.55, 9.29], [-2.49, 2.87, 10.94], [-5.17, 3.46, 11.35], [-4.43, 0.78, 11.4], [-1.39, 0.77, 11.41], [-6.33, 4.21, 13.36], [-3.29, 4.2, 13.37], [-2.55, 1.53, 13.42], [-5.26, 2.12, 13.86], [-5.27, 4.48, 15.51], [-5.25, 0.17, 15.9], [-1.99, 2.47, 15.87], [-4.28, 2.35, 16.05], [-1.31, 0.81, 17.37], [-3.59, 0.64, 18.18], [-5.5, 3.05, 17.93], [-2.89, 3.27, 18.73], [-7.63, 6.13, 6.59], [-4.98, 6.79, 6.76], [-6.86, 8.92, 6.83], [-9.22, 8.88, 6.77], [-6.19, 7.46, 8.71], [-8.52, 7.51, 8.83], [-10.44, 9.58, 8.92], [-5.12, 5.38, 9.29], [-5.11, 7.7, 10.94], [-7.79, 8.28, 11.35], [-7.05, 5.61, 11.4], [-4.02, 5.6, 11.41], [-8.95, 9.03, 13.36], [-5.91, 9.02, 13.37], [-5.17, 6.35, 13.42], [-7.87, 6.9, 13.87], [-7.79, 9.22, 15.46], [-7.91, 4.92, 16.0], [-4.49, 7.18, 15.88], [-6.8, 7.04, 16.07], [-2.42, 5.61, 19.21], [-4.45, 5.51, 18.02], [-7.84, 8.0, 18.02], [-5.07, 8.1, 18.38], [-10.39, 1.3, 6.59], [-7.74, 1.97, 6.76], [-9.62, 4.1, 6.83], [-1.21, 4.05, 6.77], [-8.95, 2.64, 8.71], [-0.51, 2.69, 8.83], [-2.44, 4.76, 8.92], [-7.88, 0.55, 9.29], [-7.87, 2.87, 10.94], [-10.55, 3.46, 11.35], [-9.82, 0.78, 11.4], [-6.78, 0.77, 11.41], [-0.95, 4.21, 13.36], [-8.67, 4.2, 13.37], [-7.93, 1.53, 13.42], [-10.62, 2.1, 13.8], [-10.6, 4.38, 15.47], [-10.54, 0.1, 15.77], [-7.3, 2.16, 16.13], [-9.57, 2.28, 15.98], [-6.28, 0.63, 18.0], [-8.5, 1.0, 18.65], [-10.79, 2.92, 17.92], [-8.09, 3.72, 18.61], [-2.25, 6.13, 6.59], [-10.37, 6.79, 6.76], [-1.48, 8.92, 6.83], [-3.83, 8.88, 6.77], [-0.81, 7.46, 8.71], [-3.13, 7.51, 8.83], [-5.06, 9.58, 8.92], [-10.5, 5.38, 9.29], [-10.49, 7.7, 10.94], [-2.41, 8.28, 11.35], [-1.67, 5.61, 11.4], [-9.4, 5.6, 11.41], [-3.57, 9.03, 13.36], [-0.53, 9.02, 13.37], [-10.55, 6.35, 13.42], [-2.47, 6.97, 13.85], [-2.41, 9.23, 15.6], [-2.56, 5.08, 15.91], [-9.79, 7.09, 16.04], [-1.41, 7.14, 16.09], [-8.92, 5.85, 18.08], [-0.54, 5.62, 17.81], [-2.25, 7.84, 18.36], [-10.43, 8.82, 18.37], [-8.58, 5.65, 31.89], [-3.76, 3.31, 31.58], [-6.75, 3.98, 31.65], [-1.33, 4.03, 31.76], [-9.6, 3.37, 31.36], [-10.13, 0.85, 31.36], [-0.08, 6.11, 30.85], [-1.47, 1.84, 30.32], [-2.17, 7.19, 29.88], [-2.73, 4.72, 29.61], [-5.67, 4.04, 29.52], [-0.31, 3.99, 29.49], [-8.55, 4.73, 29.34], [-3.67, 2.36, 29.15], [-9.84, 1.84, 28.76], [-0.32, 6.17, 28.11], [-1.2, 0.81, 27.68], [-1.65, 3.26, 27.45], [-4.55, 4.01, 27.32], [-9.95, 3.99, 27.32], [-7.47, 3.26, 27.23], [-2.52, 5.62, 26.96], [-8.71, 6.15, 26.58], [-10.07, 1.84, 25.91], [-0.04, 7.2, 25.53], [-0.53, 4.73, 25.26], [-3.46, 3.99, 25.15], [-8.84, 4.0, 25.15], [-0.92, 9.58, 25.05], [-1.51, 2.4, 24.8], [-2.24, 6.64, 24.41], [-8.92, 6.17, 23.74], [-9.75, 0.78, 23.35], [-10.22, 3.25, 23.12], [-2.33, 3.99, 22.9], [-7.75, 3.98, 22.94], [0.12, 8.07, 22.93], [-0.36, 5.59, 22.63], [-1.22, 1.33, 22.35], [-2.46, 6.63, 21.58], [-3.23, 2.44, 21.13], [-9.14, 4.83, 20.97], [-1.06, 3.96, 20.68], [-6.69, 3.88, 20.62], [-4.29, 4.72, 20.71], [-9.88, 2.47, 20.19], [0.02, 6.66, 20.21], [-1.32, 1.29, 19.78], [-3.27, 0.82, 31.89], [-9.07, 8.13, 31.58], [-1.3, 8.81, 31.65], [-6.64, 8.85, 31.76], [-4.14, 8.19, 31.36], [-4.68, 5.67, 31.36], [-5.53, 1.29, 30.85], [-6.78, 6.66, 30.32], [-7.63, 2.36, 29.88], [-8.04, 9.54, 29.61], [-0.22, 8.87, 29.52], [-5.62, 8.81, 29.49], [-3.1, 9.55, 29.34], [-8.98, 7.19, 29.15], [-4.39, 6.66, 28.76], [-5.77, 1.34, 28.11], [-6.51, 5.64, 27.68], [-6.97, 8.08, 27.45], [-9.86, 8.83, 27.32], [-4.49, 8.81, 27.32], [-2.01, 8.08, 27.23], [-7.97, 0.79, 26.96], [-3.4, 1.33, 26.58], [-4.62, 6.66, 25.91], [-5.49, 2.38, 25.53], [-5.85, 9.56, 25.26], [-8.77, 8.82, 25.15], [-3.38, 8.82, 25.15], [-6.36, 4.74, 25.01], [-6.81, 7.2, 24.78], [-7.67, 1.83, 24.43], [-3.63, 1.34, 23.74], [-4.33, 5.59, 23.3], [-4.78, 8.08, 23.11], [-7.63, 8.84, 22.92], [-2.3, 8.82, 22.98], [-5.32, 3.23, 22.86], [-5.81, 0.74, 22.59], [-6.55, 6.15, 22.18], [-7.89, 1.8, 21.57], [-8.53, 7.32, 21.12], [-3.64, 9.62, 20.98], [-6.7, 9.0, 20.43], [-1.28, 8.69, 20.67], [-9.66, 9.56, 20.86], [-4.7, 7.27, 20.6], [-5.47, 1.74, 20.2], [-6.69, 6.09, 19.58]], "largest_force_eV_per_A": 0.064}, "notes_on_the_results": {"warnings": ["The joined cell has rearranged, moving an atom of Si in Pt₃Si by 1.8 Å, and another search could end elsewhere.", "The crystals have begun to react or mix, and the values include that. These atoms have lost at least half of their shortest bonds to their own crystal, and are bonded to the other: 1 Pt of Pt₃Si (from Si to Mo) and 1 Pt of Pt₃Si (from Si to Si)."]}, "run_times": ["structure search with the learned potential PET-MAD and D3 (192 atoms): 729 s on 16 vCPUs (AMD EPYC).", "r²SCAN+rVV10 relaxation of a slab in our DFT code, 7 runs (96 to 192 atoms): 122 to 1,481 s each on 16 vCPUs (AMD EPYC, Intel Xeon).", "r²SCAN+rVV10 single point of a slab in our DFT code, 3 runs (192 atoms): 267 to 375 s each on 60 vCPUs (AMD EPYC, Intel Xeon).", "r²SCAN+rVV10 single point of a slab in our DFT code, 4 runs (96 atoms): 81 to 253 s each on 16 vCPUs (AMD EPYC, Intel Xeon)."]}